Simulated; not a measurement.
{"formula": "AgTeS", "space_group": "P1", "property": "relaxed structure and formation energy", "method": {"name": "r²SCAN+rVV10", "program": "dft"}, "notes": ["DFT took every step of the relaxation. No distortion of lower symmetry was looked for, except any that an order of spins or orbitals brings, so the crystal may be unstable against one.", "The values with spin–orbit coupling rest on a further run, with no atom moved. All the others leave it out.", "The hull is built from a list of measured and predicted phases of these elements, in the same method. Most of those were relaxed by a learned potential and then loosely by DFT, which in a few left the potential's cell as it was.", "In our tests the cohesive energies of 22 transition metals missed by 0.4 eV per atom on average, and a compound carries its elements' errors in proportion.", "A label such as Ag1 counts that element's sites, in the structure's order.", "The formation energy is relative to fcc Ag, trigonal Te and orthorhombic S₈.", "Our list of phases has no other structure of this formula, so none was compared.", "r²SCAN+rVV10 puts Cu's and Ag's filled d levels too high, so such a compound's gap is typically 0.6 to 1.1 eV too narrow, and can close."], "caution": "Some of these results are doubtful; see the notes after them.", "structure": {"cell": {"a": 4.841, "b": 5.374, "c": 6.514, "alpha": 83.49, "beta": 72.12, "gamma": 63.93}, "sites": [["Ag", "1a", 0, 0, 0], ["Ag", "1a", 0.344, 0.3621, 0.2244], ["Te", "1a", 0.0507, 0.4879, 0.8605], ["Te", "1a", 0.7117, 0.6742, 0.5048], ["S", "1a", 0.4895, 0.8399, 0.1662], ["S", "1a", 0.6002, 0.2688, 0.559]], "relaxed_in": "r²SCAN+rVV10", "before_relaxation": {"source": "a calculated one from the Alexandria database", "space_group": "P1", "cell": {"a": 4.831, "b": 5.391, "c": 6.683, "alpha": 83.59, "beta": 73.99, "gamma": 67.94}, "sites": [["Ag", "1a", 0, 0, 0], ["Ag", "1a", 0.3305, 0.3261, 0.2102], ["Te", "1a", 0.0844, 0.4688, 0.8311], ["Te", "1a", 0.7439, 0.6477, 0.4693], ["S", "1a", 0.543, 0.8135, 0.1341], ["S", "1a", 0.5865, 0.2577, 0.5433]]}}, "values": {"formation_energy_eV_per_atom": 0.028, "energy_above_hull_meV_per_atom": 98, "cohesive_energy_eV_per_atom": 2.89, "band_gap_eV": 0.4, "gap_is_direct": false, "least_direct_gap_eV": 0.57, "density_g_per_cm3": 6.13, "volume_Å3_per_atom": 24.14, "magnetic_order": "none", "formation_energy_with_spin_orbit_eV_per_atom": 0.032, "band_gap_with_spin_orbit_eV": 0.37, "least_direct_gap_with_spin_orbit_eV": 0.58, "dimensions_of_bonding": 3, "is_polar": true, "nearest_neighbours_Å": {"Te–S": 2.43, "Ag–S": 2.62}, "neighbours": {"Ag1": "2 S at 2.66 and 2.83 Å, 2 Te at 2.77 and 2.88 Å and 1 Ag at 2.89 Å [AgS₂Te₂, with angles of 59 to 144°; 2 more Te at 3.72 to 3.81 Å]", "Ag2": "3 S (1 at 2.62, 1 at 2.72 and 1 at 2.90 Å), 2 Te at 2.88 and 2.99 Å and 1 Ag at 2.89 Å", "Te1": "2 S at 2.62 and 2.82 Å, 3 Ag (1 at 2.77, 1 at 2.88 and 1 at 2.99 Å) and 1 Te at 3.07 Å", "Te2": "2 S at 2.43 and 2.64 Å, 1 Ag at 2.88 Å and 1 Te at 3.07 Å", "S1": "4 Ag at 2.62 to 2.90 Å and 2 Te at 2.64 and 2.82 Å", "S2": "2 Te at 2.43 and 2.62 Å and 1 Ag at 2.72 Å"}, "lowest_mixture_of_other_formulas": [{"formula": "Ag2TeS3", "space_group": "Cc", "share_of_atoms": 0.667, "formation_energy_eV_per_atom": -0.085, "structure_is_from": "the Materials Project"}, {"formula": "Ag2Te", "space_group": "P2_1/c", "share_of_atoms": 0.167, "formation_energy_eV_per_atom": -0.081, "structure_is_from": "the Materials Project"}, {"formula": "Te", "share_of_atoms": 0.167}], "energy_above_that_mixture_meV_per_atom": 98, "lower_form_from_a_second_start": {"space_group": "P1", "cell": {"a": 4.255, "b": 6.311, "c": 6.835, "alpha": 93.26, "beta": 81.69, "gamma": 53.21}, "sites": [["Ag", "1a", 0, 0, 0], ["Ag", "1a", 0.4637, 0.5977, 0.2609], ["Te", "1a", -0.1995, 0.6477, 0.8393], ["Te", "1a", 0.523, 0.965, 0.4676], ["S", "1a", 0.3155, 1.2703, 0.2081], ["S", "1a", 0.8322, 0.2731, 0.6755]]}}, "notes_on_the_results": {"notes": ["With a gap as narrow as this crystal's, r²SCAN+rVV10 can put the wrong valley lowest, as it does in Ge.", "In a separate calculation of its elastic constants at 0 K, a strain lowered the structure's energy, so it came out mechanically unstable. These values are for it undistorted.", "Through its 2 S, Ag1 shares corners with 6 Ag (Ag–S–Ag 64 to 143°). Through its 3 S, Ag2 shares corners with 6 Ag (Ag–S–Ag 64 to 153°). That count leaves out Te.", "Started from a learned potential's guess instead, DFT relaxes the crystal into another form, with space group P1 and 23.85 Å³ per atom, which is 41 meV per atom lower, and which the energy above the hull doesn't count.", "Neighbours in that form: Ag1 has 3 S (1 at 2.45, 1 at 2.80 and 1 at 3.12 Å), 2 Te at 2.71 and 3.02 Å and 2 Ag at 3.01 and 3.22 Å [1 more Te at 3.62 Å]. Ag2 has 2 S at 2.52 and 2.85 Å, 3 Te (1 at 2.80, 1 at 3.15 and 1 at 3.21 Å) and 2 Ag at 3.01 and 3.22 Å. Te1 has 1 S at 2.48 Å and 3 Ag (1 at 2.71, 1 at 3.02 and 1 at 3.15 Å). Te2 has 2 S at 2.46 and 2.54 Å (90° apart) and 2 Ag at 2.80 and 3.21 Å. S1 has 4 Ag (2 at 2.45 to 2.52 and 2 at 2.85 to 3.12 Å) and 1 Te at 2.54 Å. S2 has 2 Te at 2.46 and 2.48 Å (104° apart) and 1 Ag at 2.80 Å.", "The other values and the later notes are of the crystal, and not of that form.", "No moments survive from a start with parallel spins.", "The band gap is indirect, from a point near k = (0.46, 0.5, 0.03) to a point near k = (0.15, 0.49, 0.33). The least direct gap lies at the zone-boundary point k = (0.5, 0.5, 0). Here k is in the reciprocal axes of the conventional cell."], "on_the_method": {"known_error": "On compounds with a large volume per atom in our tests, it missed measured formation enthalpies by 0.06 eV per atom and volumes by 1.7% on average. Its competing phases and elements may have used any of our builds. Put on one zero, their energies agreed within 0.13 meV per atom in nine of ten, but about one magnetic run in fifty ended in another state."}}, "run_times": {"relaxation_and_ground_state": ["The learned potential PET-MAD, first guess at the structure, which DFT may not use (6 atoms): 18 s on 4 vCPUs (AMD EPYC).", "r²SCAN+rVV10 single point, 3 runs (6 atoms): from 13 s (72 k-points, spin-polarised) to 13 s (90 k-points) on 4 vCPUs (AMD EPYC), summing to 39 s.", "r²SCAN+rVV10 single point, 5 runs (6 atoms): from 8 s (320 k-points) to 12 s (384 k-points) on 16 vCPUs, summing to 52 s.", "r²SCAN+rVV10 relaxation, 5 runs (6 atoms): from 6 s (75 k-points, 2 steps) to 21 s (120 k-points, 11 steps) on 16 vCPUs (AMD EPYC), summing to 68 s.", "r²SCAN+rVV10 single point with band energies, 2 runs (6 atoms, 168 k-points): 7 s (bands at 68 k-points) and 13 s (bands at 436 k-points) on 16 vCPUs (AMD EPYC).", "r²SCAN+rVV10 single point with band energies (6 atoms, 168 k-points, bands at 15 k-points): 23 s on 4 vCPUs (AMD EPYC).", "r²SCAN+rVV10+SOC single point with band energies (6 atoms, 90 k-points, bands at 14 k-points): 13 s on 16 vCPUs (AMD EPYC).", "Together these used 46 vCPU-minutes."]}}